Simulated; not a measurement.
{"formula": "BiGaRuO6", "space_group": "P4_2nm", "property": "lattice thermal conductivity", "of": {"temperature_K": 300}, "method": {"name": "the phonons' Boltzmann equation with three-phonon, four-phonon and isotope scattering but none by spins, and wave-like tunnelling between branches, on forces from r²SCAN", "program": "The DFT code, phono3py 4.13 and FourPhonon 1.3, with our own scripts for the force constants", "known_error": "In our test of r²SCAN near 300 K on 44 crystals that are bonded in three dimensions, it lay typically 13% above single crystals' measured values and 50% above polycrystals', and one in ten was off by a factor of 2. None of those was a metal or a magnet, or held hydrogen."}, "notes": ["The conductivity is a mean over directions, for the perfect lattice as it is at 0 K, whether or not that survives to this temperature.", "The force constants were fitted to the forces in 40 randomly displaced supercells, without the long-range forces of Born charges, for which the crystal's gap in r²SCAN is too narrow.", "The forces are those of the antiferromagnetic state that was calculated, at 0 K. Heat that the spins carry is left out, and so is their scattering of phonons. That scattering would lower the lattice's part, above all where the spins are disordered. In our test at 300 K, MnF₂, MnO and MnTe, and NiO and Fe₂O₃ with a U, came out at 0.7 to 1.4 times their measured conductivities, but Cr₂O₃ at 3.4 times.", "The strongest bonds set the cubic forces' share, which says little of a loosely held atom.", "The carriers' medians are weighted by the heat that each mode carries, and that of the free path needn't be the product of the other two. These medians follow whichever modes still carry the heat, so more scattering can raise them.", "Branches are counted from the lowest at each wavevector.", "The phonons' mesh has 405 wavevectors, and a listed mode's share of the heat is that of all its equivalent wavevectors together. The modes nearest Γ also stand for the longer waves that the mesh misses, so their shares, and those of the lowest frequencies, depend on the mesh.", "Tunnelling between branches is in the conductivity, and is left out of the shares of the heat and of the medians.", "The crystal is taken as perfectly ordered, and any mixing of its elements on one kind of site, as in a solid solution, would usually lower the conductivity, and greatly if their masses differ widely.", "The heat capacity and the diffusivity too are the vibrations' alone.", "Wavevectors q are in the reciprocal axes of the conventional cell.", "The vibrations are calculated without spin–orbit coupling, which can shift them with such heavy atoms.", "The remaining notes are on the crystal's structure and ground state.", "The magnetic orders were compared without spin–orbit coupling, which is strong on Ru, and can change which is lowest.", "r²SCAN can choose the wrong magnetic order, or give one to a crystal that really has none."], "caution": "The crystal's structure or ground state is in some doubt; see the notes after the results.", "values": {"conductivity_W_per_m_K": 10, "conductivity_by_axis_W_per_m_K": {"a": 9.5, "b": 9.5, "c": 12}, "isotopically_pure_conductivity_W_per_m_K": 10, "conductivity_in_100_nm_grains_W_per_m_K": 6.3, "conductivity_by_axis_within_one_100_nm_grain_W_per_m_K": {"a": 6.2, "b": 6.2, "c": 6.4}, "frequency_below_which_heat_is_carried_in_100_nm_grains_cm-1": {"50%": 92, "90%": 222}, "percent_of_heat_by_the_lowest_three_branches_in_100_nm_grains": 53, "lattice_thermal_diffusivity_mm2_per_s": 3.7, "isochoric_heat_capacity_MJ_per_m3_K": 2.75, "heat_carriers": {"median_free_path_nm": 48, "median_speed_km_per_s": 3.0, "median_lifetime_ps": 15, "percent_of_heat_capacity_that_carries_half_the_heat": 0.97}, "frequency_below_which_heat_is_carried_cm-1": {"50%": 69, "90%": 179}, "percent_of_heat_by_frequency_cm-1": {"0 to 25": 6, "25 to 50": 19, "50 to 75": 30, "75 to 100": 16, "100 to 125": 12, "125 to 150": 4, "150 to 175": 2, "175 to 200": 3, "200 to 225": 2, "225 to 250": 2, "over 250": 4}, "percent_of_heat_by_branch": {"1": 28, "2": 18, "3": 21, "4": 5, "5": 10, "6": 3, "7 to 54": 15}, "modes_that_carry_the_most_heat": [{"branch": 3, "at": "q = (0, 0, 1/5)", "equivalent_wavevectors": 2, "frequency_cm-1": 53, "speed_km_per_s": 7.3, "lifetime_ps": 65, "percent_of_heat": 5.7}, {"branch": 3, "at": "q = (1/9, 0, 1/5)", "equivalent_wavevectors": 8, "frequency_cm-1": 67, "speed_km_per_s": 6.0, "lifetime_ps": 24, "percent_of_heat": 5.4}, {"branch": 1, "at": "q = (1/9, 0, 0)", "equivalent_wavevectors": 4, "frequency_cm-1": 27, "speed_km_per_s": 3.3, "lifetime_ps": 110, "percent_of_heat": 4.6}, {"branch": 1, "at": "q = (1/9, 1/9, 1/5)", "equivalent_wavevectors": 8, "frequency_cm-1": 34, "speed_km_per_s": 2.7, "lifetime_ps": 66, "percent_of_heat": 2.7}, {"branch": 3, "at": "q = (1/9, 0, 0)", "equivalent_wavevectors": 4, "frequency_cm-1": 42, "speed_km_per_s": 5.2, "lifetime_ps": 26, "percent_of_heat": 2.7}, {"branch": 1, "at": "q = (1/9, 0, 1/5)", "equivalent_wavevectors": 8, "frequency_cm-1": 35, "speed_km_per_s": 3.2, "lifetime_ps": 37, "percent_of_heat": 2.3}, {"branch": 5, "at": "q = (1/9, 0, 2/5)", "equivalent_wavevectors": 8, "frequency_cm-1": 108, "speed_km_per_s": 5.6, "lifetime_ps": 15, "percent_of_heat": 2.2}, {"branch": 2, "at": "q = (0, 0, 1/5)", "equivalent_wavevectors": 2, "frequency_cm-1": 24, "speed_km_per_s": 3.4, "lifetime_ps": 120, "percent_of_heat": 2.2}], "heat_capacity_weighted_anharmonic_linewidth_percent_of_frequency": 1.5, "cubic_forces_at_classical_thermal_displacements_percent_of_harmonic": 13, "four_phonon_percent_of_heat_carrying_phonons_scattering": 4, "tunnelling_percent_of_conductivity": 4}, "structure": {"cell": {"a": 4.68, "c": 9.48}, "sites": [["Bi", "2a", 0, 0, 0], ["Ga", "2a", 0, 0, 0.3314], ["Ru", "2a", 0, 0, 0.6664], ["O", "4c", 0.1785, 0.1785, 0.498], ["O", "4c", 0.1974, 0.1974, 0.8185], ["O", "4c", 0.2023, 0.2023, 0.1757]], "relaxed_in": "r²SCAN", "starting_structure": "a calculated one from the Alexandria database"}, "ground_state": {"method": "r²SCAN", "program": "dft", "energy_above_hull_meV_per_atom": 42, "magnetic_order": "antiferromagnetic"}, "notes_on_the_results": {"notes": ["The conductivity would be 4% higher without four-phonon scattering, and unchanged in the relaxation-time approximation.", "Our own correction for the longest sound waves, which phono3py's mesh samples poorly, gives 14% of the conductivity.", "The grains' walls are taken to scatter every phonon. The conductivity in grains includes 0.37 W/(m K) of tunnelling, which was calculated again with the walls' scattering added to the modes' widths. The values by axis within one grain include tunnelling.", "Tunnelling isn't calculated again for the mean values without four-phonon scattering and with one isotope of each element, but is held at 0.37 W/(m K).", "By the fitted force constants, the lowest optical mode at Γ is 80 cm⁻¹, moving the atoms mostly perpendicular to c, with 81% of its kinetic energy on Bi; and the lowest mode of the waves that double the cell, at Z, is 53 cm⁻¹, moving the atoms mostly perpendicular to c, with 59% of its kinetic energy on Bi, 16% on Ru, 13% on O and 12% on Ga. A mode can be low because its atoms are heavy, so these shares needn't show which atom is held most loosely.", "A separate calculation of its harmonic spectrum, by frozen waves, found no imaginary mode at its own wavevectors.", "The remaining notes are on the crystal's structure and ground state.", "The ground state's band edges weren't searched for again with spin–orbit coupling, so its gap with that may be too wide.", "Without a U, the gap in r²SCAN of a compound with moments on an open d shell can be several times too narrow."]}, "run_times": {"this_property": ["Drawing of randomly displaced supercells: 3 s on 4 vCPUs (AMD EPYC).", "r²SCAN single point, 42 runs (spin-polarised): from 93 s (108 atoms, 18 k-points) to 9.5 min (180 atoms, 16 k-points) on 16 vCPUs, summing to 2.5 h.", "r²SCAN single point, 2 runs (180 atoms, 48 k-points, spin-polarised): 11 to 18 min each on 32 vCPUs (Intel Xeon).", "phono3py and FourPhonon, phonon Boltzmann transport with three-phonon scattering and randomly sampled four-phonon processes, after a fit of force constants to given forces (18 atoms, 405 three-phonon q-points): 2.8 min on 16 vCPUs (AMD EPYC).", "Together these used 57 vCPU-hours."]}}